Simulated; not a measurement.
{"formula": "Ca2PdAl3", "space_group": "P6_3/mmc", "property": "surface energy and work function", "of": {"face": "(0 0 0 1)", "termination": "half a plane of Pd, with Ca at 0.52 Å beneath it as cut"}, "method": {"name": "r²SCAN on a slab", "program": "dft", "known_error": "In our r²SCAN tests, work functions were 0.2 eV too low on average and up to 0.7 (37 faces of 16 crystals), and five elements' mean surface energies within 21% of measurement; compounds' are untested."}, "notes": ["The surface stress is rough: in our test on one face of a metal, it went from 0.8 to 1.9 N/m with the mesh and the thickness.", "The cut leaves half of one plane on each side, and a face that ends in a whole plane can have very different values.", "The cut breaks 22.1 Ca–Al (3.20 Å), 11.1 Ca–Ca (3.40 Å), 11.1 Ca–Pd (3.27 Å) and 11.1 Pd–Al (2.73 Å) bonds per nm², for the two new faces together.", "The slab is bare and stoichiometric. A learned potential (PET-OMat) chose its cut and starting positions, from which r²SCAN relaxed it. A reconstruction may have been missed, and no other thickness was tried."], "values": {"surface_energy_J_per_m2": 1.18, "work_function_eV": 2.21, "tensile_surface_stress_averaged_over_directions_N_per_m": 0.8, "outer_atoms_move_out_from_slab_middle_A": {"Pd": -0.44}}, "structure": {"cell": {"a": 5.593, "c": 8.895}, "sites": [["Ca", "4f", "1/3", "2/3", 0.0589], ["Pd", "2a", 0, 0, 0], ["Al", "6h", 0.8365, 0.673, 0.25]], "relaxed_in": "r²SCAN", "starting_structure": "a calculated one from the Alexandria database", "slab": {"atoms": 48, "thickness_A": 17.8, "surface_cell": {"a": 5.59, "b": 9.69, "gamma": 90.0}}}, "ground_state": {"method": "r²SCAN", "program": "dft", "energy_above_hull_meV_per_atom": 0, "magnetic_order": "none"}, "notes_on_the_results": {"notes": ["Another cut of this face gives 1.22 J/m², as the mean of its two sides."]}, "run_times": {"this_property": ["The learned potential PET-OMat, first guess at the structure, which DFT may not use (12 atoms): 11 s on 4 vCPUs (AMD EPYC).", "The learned potential PET-OMat, screening and relaxations of candidate slabs, 3 runs (at most 112 atoms): from 54 s (1 face) to 4.0 min (12 faces) on 16 vCPUs (AMD EPYC), summing to 6.1 min.", "r²SCAN relaxation in a fixed cell, 5 runs (cell with vacuum): from 11 s (24 atoms, 49 k-points, 4 steps) to 2.0 min (48 atoms, 28 k-points, 4 steps) on 16 vCPUs, summing to 6.1 min.", "r²SCAN single point, 9 runs: from 21 s (24 atoms, 100 k-points, cell with vacuum) to 2.2 min (48 atoms, 60 k-points, cell with vacuum) on 16 vCPUs, summing to 8.7 min.", "r²SCAN single point (12 atoms, 800 k-points): 36 s on 4 vCPUs (Intel Xeon).", "Together these used 5.6 vCPU-hours.", "These runs were for 5 cuts of its faces together."]}}